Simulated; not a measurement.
{"formula": "KPtF6", "space_group": "R-3m", "property": "magnetic ground state among collinear orders", "method": {"name": "r²SCAN", "program": "dft", "known_error": "On oxides and halides that come out as metals without a U in our tests, it told rightly whether a magnet has a net moment or is an antiferromagnet in 25 of 44, and gave moments to 32 of 38 that have no magnetic order. Its competing phases and elements may have used any of our builds. Put on one zero, their energies agreed within 0.13 meV per atom in nine of ten, but about one magnetic run in fifty ended in another state."}, "notes": ["The moments are spins alone, and a site's is that within a sphere whose radius is about 0.4 of its atom's shortest bond.", "The values with spin–orbit coupling rest on a further run, with no atom moved and the spins started along c. All the others leave it out.", "The ground state's two gaps alone don't show whether spin–orbit coupling has inverted the bands.", "Without a U, r²SCAN can turn an insulating oxide or halide with moments into a metal.", "The magnetic orders were compared without spin–orbit coupling, which is strong on Pt, and can change which is lowest.", "r²SCAN can give a metal moments that are too large, or that the real one lacks, and can choose the wrong order."], "caution": "Some of these results are doubtful; see the notes after them.", "values": {"magnetic_order": "ferromagnetic", "kind_of_order_is_decided_in_this_method": true, "net_moment_μB_per_formula_unit": 1.0, "magnetisation_T": 0.098, "site_moments_μB": {"Pt": 0.37, "F": 0.08}, "spin_polarisation_at_fermi_level_percent": -100, "whole_band_gap_of_the_insulating_spin_eV": 3.58, "with_spin_orbit": {"sizes_of_spin_moments_μB": {"Pt": 0.27}, "net_spin_moment_μB_per_formula_unit": 0.69}, "without_it_on_the_same_k_points": {"sizes_of_spin_moments_μB": {"Pt": 0.37}, "net_spin_moment_μB_per_formula_unit": 1.0}, "list_of_orders": [{"order": "parallel spins", "energy_meV_per_magnetic_atom": 0}, {"order": "spins opposed in 1/6 of the Pt–Pt pairs at 4.97 Å", "energy_meV_per_magnetic_atom": 6.3}, {"order": "spins opposed in 1/3 of the Pt–Pt pairs at 4.97 Å", "energy_meV_per_magnetic_atom": 17.3}, {"order": "spins opposed in 2/3 of the Pt–Pt pairs at 4.97 Å", "energy_meV_per_magnetic_atom": 28}]}, "structure": {"cell": {"a": 7.511, "c": 7.281}, "sites": [["K", "3a", 0, 0, 0], ["Pt", "3b", 0, 0, 0.5], ["F", "18h", 0.1175, 0.8825, 0.6544]], "relaxed_in": "r²SCAN", "starting_structure": "a calculated one, made by putting other elements into a structure from the Materials Project or the Crystallography Open Database and relaxing it with the learned potential PET-OMat"}, "ground_state": {"method": "r²SCAN", "program": "dft", "energy_above_hull_meV_per_atom": 0}, "notes_on_the_results": {"notes": ["By their coarse meshes of k-points, the list's energies can be several meV off.", "The polarisation is averaged over about 0.1 eV, and is negative since it favours the minority spin.", "This is the lowest state found from eight collinear starts. The list's distances and energies, per Pt, are from rougher runs with fewer k-points, on the structure relaxed from parallel spins. With the two compared states relaxed and with the full k-points, the best other state of short period (spins opposed in 1/3 of the pairs at 4.97 Å) lies 6.6 meV per Pt higher. An order that turns over less often, as with two layers up and two down, or unevenly, as with one spin in four, lies closer to parallel spins, at +6.1 meV per Pt with the full k-points, but isn't counted as the best other state. The list leaves out the state without moments, which lies at +104.", "The Pt ions lie on a symmetry axis and, by a rough count from the net moment, may have their d level partly filled. Uniform strains that split it led to no clearly lower state, but no run started from a Jahn–Teller distortion that alternates from ion to ion. So r²SCAN could have missed a gap that needs such a distortion, or an order of the orbitals or charges.", "It is a half-metal, with its gap in the majority spin."]}}